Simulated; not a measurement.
{"formula": "MgNi4In", "space_group": "F-43m", "property": "Bader charges", "method": {"name": "r²SCAN, with Bader's analysis of the density", "program": "our DFT code", "known_error": "In our tests on over 100 crystals, our DFT code's and VASP's mean charges of an element differed by 0.01 e in the median, and by about 0.3 e at most, in perchlorates, where our DFT code's match a calculation with all the electrons."}, "notes": ["A Bader charge is not an oxidation state: in a salt it's usually smaller, and in an alloy it also counts how the atoms share the space.", "Our own script averages the atoms' charges, and gives any maximum of the density on a bond between two like atoms of a non-metal or metalloid to those atoms.", "Electrons between the atoms, as in an electride, count as an atom's unless the density has a maximum there."], "structure": {"cell": {"a": 6.803}, "sites": [["Mg", "4a", 0, 0, 0], ["Ni", "16e", 0.625, 0.625, 0.625], ["In", "4c", 0.25, 0.25, 0.25]], "relaxed_in": "r²SCAN", "starting_structure": "a calculated one from the Alexandria database"}, "values": {"mean_charges_e": {"Mg": 1.63, "Ni": -0.48, "In": 0.3}, "mean_basin_volumes_Å3": {"Mg": 5.4, "Ni": 13.9, "In": 17.7}}, "ground_state": {"method": "r²SCAN", "program": "our DFT code", "energy_above_hull_meV_per_atom": 25, "magnetic_order": "none"}, "run_times": {"this_property": ["Our DFT code, r²SCAN single point with Bader charges (6 atoms, 10×10×10 k-mesh): 14 s on 4 vCPUs (AMD EPYC)."]}}